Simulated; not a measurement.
{"formula": "AcRuSiH", "space_group": "P4/nmm", "property": "optical response and colour of a metal", "method": {"name": "r²SCAN", "program": "dft", "known_error": "In our tests on 21 metals, its reflectance near 633 nm missed the measured one by 4 percentage points in the median, but by 19 to 28 in copper, TiN and AuAl₂, and in an earlier test by 38 in VN."}, "notes": ["The spectrum is that of independent particles, without local fields or spin–orbit coupling. The free electrons' damping isn't calculated, but taken as 0.1 eV. The transitions between bands are smeared by 0.1 eV, and their lifetimes, which would smooth peaks and dips, are left out.", "A reflectance is a flat surface's at normal incidence, and the colour is that of its mirror reflection in daylight. They and ε are means over polarisations. The film is free-standing and has that mean ε, and the sunlight is AM1.5G. The sphere is far smaller than the wavelength, and a value for a range is a mean over photon energy. The dip is the lowest clear local minimum from 390 to 750 nm, and its place is only rough.", "The lowest plasmon is taken as the first energy at which ε₁ rises through zero with an ε₂ under 2, or under 5 if that zero is sharp. The strongest peak of energy loss can lie far higher. Over 8 eV ε₁ often grazes zero, so the plasmon can be many eV wide, and another zero could have counted. Its energy hasn't been tested against measurement."], "values": {"unscreened_plasma_energy_of_free_electrons_eV": 2.51, "least_unscreened_plasma_energy_over_polarisations_eV": 2.38, "polarisation_of_plasmon_and_onset": "along c", "lowest_plasmon_eV": 13.84, "interband_onset_eV": null, "reflectance_percent": {"450 nm": 34, "550 nm": 44, "633 nm": 37, "650 nm": 36}, "permittivity_at_633_nm": {"ε1": 6.3, "ε2": 10}, "dip_in_reflectance": {"wavelength_nm": 700, "reflectance_percent": 35}, "interband_ε2": {"0.5 eV": 8.3, "0.75 eV": 20, "1 eV": 22, "1.25 eV": 20, "1.5 eV": 16, "2 eV": 11, "3 eV": 8.2, "5 eV": 7.2}, "colour_CIELAB": {"L*": 71, "a*": -7, "b*": 8, "C*": 11}, "sunlight_absorbed_by_an_opaque_piece_percent": 57, "daylight_through_a_10_nm_film_percent": 36, "width_of_hyperbolic_range_eV": 0.0, "absorption_of_a_small_sphere_in_water_um2_per_um3": {"400 to 700 nm": 17, "700 to 1350 nm": 7.9}, "mean_interband_ε2_from_800_to_2500_nm": 19}, "structure": {"origin_choice": 2, "cell": {"a": 4.266, "c": 8.123}, "sites": [["Ac", "2c", 0.25, 0.25, 0.3209], ["Ru", "2a", 0.75, 0.25, 0], ["Si", "2c", 0.25, 0.25, 0.8705], ["H", "2b", 0.75, 0.25, 0.5]], "relaxed_in": "r²SCAN", "starting_structure": "a calculated one from the Alexandria database"}, "ground_state": {"method": "r²SCAN", "program": "dft", "energy_above_hull_meV_per_atom": 0, "magnetic_order": "none"}, "notes_on_the_results": {"notes": ["The free electrons' plasma energy is 2.51 eV (2.4 across c and 2.7 along c). The plasmon is given for light polarised along c, where the crystal conducts best. That polarisation's ε₁ first rises through zero at 0.45 eV, but with an ε₂ of 22 that is too damped to count as a plasmon. The lowest zero that is sharp, or has little loss, is the plasmon at 13.84 eV.", "Up to 8 eV, the mean ε₂ of the transitions between bands has local peaks of 22 at 1.1 eV, 14 at 2.2 eV and 11 at 4.4 eV. For light polarised along c, the ε₂ of the transitions between bands is already over 1 at 0.3 eV, the lowest energy that is looked at, so no onset is given. A clear window, in which it stays under 1 just above the plasmon, is looked for only where the plasmon lies under 5 eV.", "At 633 nm, by axis, ε is 5.2 + 14i across c and 8.4 + 3.5i along c. Depending on the polarisation, it reflects 42% across c and 26% along c, a contrast of 16 points.", "Between 0.5 and 5 eV, a small sphere of it in water absorbs with its most prominent peak at 3.24 eV, where its cross-section for each volume is 29 μm² per μm³ and ε is 1.5 + 7.4i for the polarisation that absorbs most. By 5 eV that cross-section has risen further, to 46. The sphere's plasmon needs ε₁ near −3.5 and a small ε₂.", "From 5.34 eV to 6.12 eV, ε₁ is negative for one polarisation and positive for another, and that is the widest of several such stretches. But to count as hyperbolic it has to be larger in size than ε₂ in both, and no such range is 0.05 eV wide. Within that stretch it comes nearest at 5.64 eV, where ε is 1.8 + 5.7i across c and −2.1 + 6.8i along c."]}, "run_times": {"this_property": ["r²SCAN single point with independent-particle optics (8 atoms, 392 k-points, 78 empty bands, k·p interpolation between the k-points): 16 min on 4 vCPUs (Intel Xeon)."]}}